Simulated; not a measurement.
{"formula": "Rh2GeSb", "space_group": "Pmn2_1", "property": "Mössbauer parameters", "of": {"nucleus": "121Sb"}, "method": {"name": "r²SCAN", "program": "dft", "known_error": "In our tests its isomer shifts missed 16 measured ones by 0.5 mm/s on average, and its quadrupole couplings missed 83 measured ones of various elements, three of them Sb's, by 10% in the median."}, "notes": ["The parameters are for atoms at rest. Velocities are for the γ ray of 37.13 keV. The coupling is eQVzz, for the ground level's tabulated quadrupole moment Q of −543 mb (Stone, IAEA, INDC(NDS)-0833, 2021).", "The isomer shift is against InSb, from the density at the nucleus by a straight line that is fitted to the measured shifts of 16 sites. In our tests that line put InSb itself at +0.47 mm/s, and not at zero. How well it ranks similar crystals hasn't been tested.", "Spin–orbit coupling is left out, which can move the gradients at and beside Sb. In our tests it moved some heavy elements' by next to nothing, and Bi's in Bi₂Se₃ by over half."], "structure": {"cell": {"a": 3.719, "b": 5.698, "c": 6.378}, "sites": [["Rh", "2a", 0, 0.238, 0], ["Rh", "2a", 0, 0.7558, 0.1015], ["Ge", "2a", 0, 0.0497, 0.3894], ["Sb", "2a", 0, 0.5626, 0.7203]], "relaxed_in": "r²SCAN", "starting_structure": "a calculated one from the Open Quantum Materials Database"}, "values": {"sites": {"Sb": {"isomer_shift_mm_per_s": 1.39, "quadrupole_coupling_mm_per_s": 5.56, "Vzz_1e21_V_per_m2": -12.7, "asymmetry": 0.69, "Vzz_axis": "towards a neighbouring Rh"}}}, "ground_state": {"method": "r²SCAN", "program": "dft", "energy_above_hull_meV_per_atom": 17, "magnetic_order": "none"}, "notes_on_the_results": {"notes": ["By Löwdin's projections, Sb's valence shell holds 1.54 s and 3.17 p electrons, of which the p orbital along the axis of Vzz holds 1.12 electrons, and the two across it 1.03 each on average. These counts move charge from anions to cations, so they compare only between sites with like neighbours, and to about 0.03 electron. In our tests an imbalance of under 0.2 electron followed the gradient poorly. In a few test crystals an s electron was worth about −19 mm/s of shift, and a p electron +1.", "The remaining notes are on the crystal's structure and ground state.", "The crystal lies 17 meV per atom above another structure of this formula, one built by analogy with a form of Rh₂GeP, in space group P2_1/c."]}, "run_times": {"this_property": ["r²SCAN single point with electric field gradients, 2 runs (8 atoms): 20 s (1,344 k-points) and 60 s (2,880 k-points) on 16 vCPUs.", "r²SCAN single point (8 atoms, 672 k-points): 46 s on 4 vCPUs (AMD EPYC).", "Together these used 24 vCPU-minutes."]}}